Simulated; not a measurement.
{"formula": "BaCu2SnS4", "space_group": "P3_121", "property": "doping limits", "method": {"name": "r²SCAN supercells of the charged native defects, at one k-point, corrected for their size, and set against HSE06's band edges", "program": "VASP 6.6.1, with our DFT code for the band edges and the permittivity, and pydefect 0.10.1 for the correction", "known_error": "Where two crystals' limits differed by 0.75 eV or more, the one with the lower value had reached the higher measured carrier density in 26 of 26 p-type pairs, mostly against three oxides, and 36 of 47 n-type ones, and in wide gaps the limits can be too hopeful by 0.7 eV or more."}, "notes": ["The limits are from vacancies of Ba, Cu, Sn and S; interstitial Ba, Cu, Sn and S; the antisites S on Ba, S on Cu, S on Sn, Ba on S, Ba on Cu, Cu on S, Sn on Ba, Sn on Cu, Ba on Sn, Cu on Ba, Cu on Sn and Sn on S. Net charges are in brackets, with any spin. With its electrons paired, each is taken at its usual charges, or, if it has none, at growing charges of both signs, up to one that is too great for it, and beyond 4 only as far as its ions' full charges lead. Unpaired electrons are tried where one of those states has a level for them. A listed state needn't be the defect's stable one anywhere in the gap, and at a high charge may include carriers that the host traps beside it. The supercell has 72 atoms, and its images lie 11.1 Å apart. There, at one mean-value k-point, away from Γ, VASP relaxed 97 defect structures with PBEsol, and then, with r²SCAN, each defect's best at each charge that it held. A relaxation stops, often at its first step in the second functional, once it is predicted to gain under 4 meV more in the first or 8 meV in the second, and that gain is counted. One that runs out of steps may have up to 50 meV left. The size correction (after Kumagai and Oba) uses a static permittivity of 11.2 to 11.8 by axis.", "A limit is the Fermi level at which the first of these native defects costs nothing, and says nothing of whether a dopant dissolves or is shallow.", "The remaining notes are on the crystal's structure and ground state.", "r²SCAN puts Cu's and Ag's filled d levels too high, so such a compound's gap is typically 0.6 to 1.1 eV too narrow, and can close."], "structure": {"cell": {"a": 6.389, "c": 15.718}, "sites": [["Ba", "3a", 0.4261, 0, "1/3"], ["Cu", "6c", 0.0635, 0.4321, 0.4214], ["Sn", "3b", 0.2945, 0, "5/6"], ["S", "6c", 0.0601, 0.5582, 0.0469], ["S", "6c", 0.1124, 0.7653, 0.502]], "relaxed_in": "r²SCAN", "starting_structure": "a calculated one from the Materials Project"}, "values": {"host_band_gap_eV": 1.6, "p_type_limit_above_valence_band_eV": -0.08, "n_type_limit_below_conduction_band_eV": 0.33, "growth_for_these_limits": "the best for each doping"}, "ground_state": {"method": "r²SCAN", "program": "our DFT code", "energy_above_hull_meV_per_atom": 0, "magnetic_order": "none"}, "notes_on_the_results": {"notes": ["Aligned by the mean electrostatic potential, HSE06's valence-band top lies 0.64 eV below r²SCAN's, and its conduction-band bottom 0.19 eV above r²SCAN's, whose gap is 0.77 eV with the supercell's settings. These values leave out spin–orbit coupling, which narrows the ground state's gap by 0.02 eV. The chemical potentials are bounded by the crystal's competing phases, calculated in our DFT code with r²SCAN at 0 K. Any lower form of its own formula is ignored.", "p-type limit: −0.08 eV, counted from the valence-band top into the gap, and so inside the band. Only with the Fermi level there would interstitial Cu (+) cost nothing. By HSE06's edges that is too near the edge to tell whether p-type doping is hindered. This is in the growth that favours p-type doping most, with chemical potentials, counted from the elements at 0 K, of −4.48 eV for Ba, −0.22 eV for Cu, −1.31 eV for Sn and −0.38 eV for S, in equilibrium with solid Ba₂SnS₄ from the Materials Project, solid Cu₃SnS₄ from Alexandria and solid BaCuS₂ from the Materials Project. The limit depends on how stable solid Cu₃SnS₄ really is, for which only a predicted structure was used.", "In that growth, with the Fermi level at the valence-band top, the formation energies, in the order in which the donors would pin it, are 0.08 eV for interstitial Cu (+), 1.53 eV for interstitial Ba (2+), 2.56 eV for Sn on Cu (3+), 1.89 eV for interstitial Sn (2+), 1.35 eV for Cu on S (+), 1.40 eV for Sn on Cu (+), 2.85 eV for Ba on S (2+), 1.58 eV for Ba on Cu (+), 2.62 eV for interstitial Ba (+, spin 1/2), 3.02 eV for interstitial Sn (+, spin 1/2) and 3.93 eV for Ba on S (+, spin 1/2). Where a defect costs more at a greater charge, by these energies it never takes that charge with the Fermi level in the gap. Interstitial Cu (+) has 4 S at 2.44 to 2.49 Å and 2 Cu at 2.47 to 2.50 Å.", "n-type limit: 0.33 eV, counted from the conduction-band bottom into the gap. With the Fermi level there, the Cu vacancy (−) costs nothing. This is in the growth that favours n-type doping most, with chemical potentials, counted from the elements at 0 K, of −4.15 eV for Ba, 0.00 eV for Cu, −0.16 eV for Sn and −0.86 eV for S, in equilibrium with elemental Cu, solid BaSn₂S₃ from the Materials Project and solid BaSnS₂ from the Materials Project.", "In that growth, with the Fermi level at the conduction-band bottom, the formation energies, in the order in which the acceptors would pin it, are −0.33 eV for the Cu vacancy (−), 0.25 eV for the Ba vacancy (2−), 0.26 eV for Cu on Sn (2−, spin 1/2), 0.57 eV for Cu on Sn (3−), 0.38 eV for interstitial S (2−), 1.80 eV for S on Ba (4−), 1.50 eV for S on Ba (3−, spin 1/2), 1.08 eV for the S vacancy (2−), 1.65 eV for Cu on S (3−), 0.59 eV for interstitial S (−, spin 1/2), 2.51 eV for the Sn vacancy (4−), 0.67 eV for Cu on Ba (−), 2.19 eV for the Sn vacancy (3−, spin 1/2), 1.51 eV for Ba on Sn (2−), 4.28 eV for Ba on S (4−), 1.08 eV for the S vacancy (−, spin 1/2), 3.33 eV for Sn on S (3−, spin 1/2), 2.61 eV for Sn on S (2−), 2.65 eV for S on Ba (2−), 1.61 eV for the Ba vacancy (−, spin 1/2), 5.04 eV for Ba on S (3−, spin 1/2), 1.92 eV for Cu on S (−), 3.94 eV for Ba on S (2−), 2.42 eV for Sn on S (−, spin 1/2), 2.62 eV for S on Ba (−, spin 1/2), 2.82 eV for Ba on Sn (−, spin 1/2) and 4.07 eV for Ba on S (−, spin 1/2). Where a defect costs more at a greater charge, by these energies it never takes that charge with the Fermi level in the gap. For a lower form of Ba on S (4−) there is only a rough estimate from PBEsol, by which it would pin the Fermi level later. Around the Cu vacancy (−), its 4 nearest S (at first 2.31 to 2.37 Å away) move about 0.05 Å outwards.", "The S vacancy (2+), the S vacancy (+), interstitial Sn (4+), interstitial Sn (3+), S on Ba (2+), S on Ba (+), S on Cu (3+), S on Cu (+), S on Cu (2+), S on Sn (2+), S on Sn (+), Ba on S (4+), Ba on S (3+), Cu on S (3+), Cu on S (2+), Sn on Ba (2+), Sn on Ba (+) and Sn on Cu (2+) are left out, since each doesn't hold that charge here, and takes electrons from the valence band or from distant atoms. The S vacancy (3−) is left out, since it doesn't hold that charge here, and gives electrons to the conduction band or to distant atoms. Whether a defect holds a charge was tested only in PBEsol or r²SCAN, so a state that is left out might be held with the Fermi level between r²SCAN's band edge and HSE06's. The p-type limit lies beyond r²SCAN's own band edge, so such a state could pin the Fermi level sooner. A hole or an electron in a wide orbital that is made of a band's own states is taken to move with that band's edge from r²SCAN to HSE06. The formation energies above include that change, which is 1.29 eV for Sn on Cu (3+), 0.64 eV for the Ba vacancy (−, spin 1/2), 0.64 eV for Ba on S (3−, spin 1/2), 0.64 eV for Ba on Sn (−, spin 1/2) and 0.19 eV for Sn on S (3−, spin 1/2)."]}, "run_times": {"this_property": ["Our DFT code, HSE06 single point with band energies (24 atoms, 36 k-points, bands at 1 k-point): 5.0 min on 16 vCPUs (AMD EPYC).", "Our DFT code, r²SCAN single point with band energies (24 atoms, 50 k-points, bands at 4 k-points): 34 s on 4 vCPUs (AMD EPYC).", "Our DFT code, r²SCAN DFPT Γ-point phonons, permittivity and Born charges with their ground state (24 atoms, 72 k-points, further k-points of its own for the field's response): 6.9 min on 16 vCPUs (Intel Xeon 6975P-C).", "pydefect, finite-size charge corrections, 138 runs: 2 to 4 s each on 4 vCPUs, summing to 6.2 min.", "Its runs, timed or not, include those on the perfect crystal, and any on an element, but not those behind its hull of competing phases."]}}